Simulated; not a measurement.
{"formula": "Na2UHfN4", "space_group": "P2/m", "property": "spin–orbit splittings at the band edges", "method": {"name": "r²SCAN with spin–orbit coupling", "program": "dft", "known_error": "In our tests on 11 semiconductors with no atom heavier than tellurium, r²SCAN's split-off energies were typically 5% under the measured ones (in Carrier and Wei, arXiv:cond-mat/0403409), while its gaps are usually too narrow, and its spin splittings have had only one test against measurement (Sakano et al., arXiv:1205.3005)."}, "notes": ["The bands, and so the gap, were made self-consistent with spin–orbit coupling, with no atom moved.", "The crystal has an inversion, which with time reversal keeps every level twofold, so no band's spins are split.", "Coordinates of k are in the reciprocal axes of the conventional cell.", "The remaining notes are on the crystal's structure and ground state.", "In our tests against measurement, r²SCAN bound U₂N₃ too strongly, by 0.12 to 0.15 eV per atom, though it had UN's formation energy right.", "With spin–orbit coupling a gap in r²SCAN is usually too narrow, so it needn't be nearer the real one than the gap without."], "values": {"r²SCAN_gap_without_the_coupling_eV": 1.09, "r²SCAN_gap_with_the_coupling_eV": 0.83, "valence_top_at": "zone-boundary point k = (0.5, 0.5, 0)", "conduction_bottom_at": "zone-boundary point k = (0.5, 0, −0.5)", "valence_spin_splitting_meV": 0, "valence_spin_splitting_coefficient_α_eV_Å": 0, "conduction_spin_splitting_meV": 0, "conduction_spin_splitting_coefficient_α_eV_Å": 0}, "structure": {"cell": {"a": 5.713, "b": 3.413, "c": 5.925, "beta": 108.05}, "sites": [["Na", "1a", 0, 0, 0], ["Na", "1e", 0.5, 0.5, 0], ["U", "1f", 0, 0.5, 0.5], ["Hf", "1g", 0.5, 0, 0.5], ["N", "2m", 0.2256, 0, 0.6891], ["N", "2n", 0.2645, 0.5, 0.3129]], "relaxed_in": "r²SCAN", "starting_structure": "a calculated one from the Alexandria database"}, "ground_state": {"method": "r²SCAN", "program": "dft", "energy_above_hull_meV_per_atom": 0, "magnetic_order": "none"}, "notes_on_the_results": {"notes": ["Without the coupling, neither edge is a threefold level that lies clear of the other bands, so no split-off energy is given.", "The remaining notes are on the crystal's structure and ground state.", "At its size, the gap in r²SCAN is typically 20 to 40% too narrow, by our tests, and can be under half the real one."]}, "run_times": {"this_property": ["r²SCAN+SOC single point with band energies (8 atoms, 80 k-points, with a search for the band edges over many further k-points): 9 s on 16 vCPUs (Intel Xeon)."]}}